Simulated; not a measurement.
{"material": "Ag on InGaP₂(110)", "family": "semiconductors under one contact", "design": {"semiconductor": "InGaP2", "face": "(110)", "contact": "Ag"}, "name": "Ag on InGaP₂(110)", "semiconductor": "InGaP2", "semiconductor_face": "(110)", "contact": "Ag", "contact_structure": "fcc", "contact_space_group": "Fm-3m", "spin": "none, so any magnetic order is left out", "terminating_element": null, "segregated_element": null, "method": "Periodic cells of alternating semiconductor and contact, each with two interfaces and its own orientation of the contact, which takes the strain. The learned potential PET-MAD chose each cell's endings and arrangement. Our DFT code then relaxed all but the semiconductor's middle in r²SCAN (PAW, 480 eV). A barrier joins r²SCAN's Fermi level to the bulk's HSE06 band edges through the electrostatic potential in that middle, with spin–orbit coupling in the valence edge. It and the interface energy are means of the cell's two interfaces. The interface energy is against the bulk semiconductor and the strained contact, whose strain energy is the learned potential's, at the chemical potentials given, which are in the middle of any range that is left free, and against the pure element for any added atoms. That with no reservoir has each cell at the potentials that favour it least, of those that the two crystals allow with the difference between the two mixed elements held as given. A relaxation has settled once its forces are under 0.12 eV/Å and the next step promises under 0.03 eV, or once they are under 0.35 eV/Å and two steps have gained under 0.03 eV.", "check_against_measurements": {"summary": "The calculated electron barriers were compared with 84 published values, for cleanly laid metals and a few silicides on 16 semiconductors, and their difference between two semiconductors under one contact was 0.42 eV off (root mean square), or 0.38 eV without two partly finished cases. Diamond, SiC, GaN and ZnO were then set aside, as their barriers had been 0.6 to 1.2 eV off in separate checks of changing the contact, and on the other eleven it was 0.30 eV off, against 0.58 eV for predicting none, with barriers that were 0.16 eV too low on average, and nearly 0.4 eV on ZnS, ZnTe and CdTe. The difference between two contacts on one III–V crystal was worse than predicting none, and so was that between two nitrides or other such compounds on Si or Ge. On Ge, counting a later comparison, six of the seven contacts that were calculated under 0.35 eV measure 0.49 to 0.60. The ordered alloys, InAs, GaSb, AlSb, AlP, BP, BAs, BeTe, CdSe, the polar faces of CdS, compound contacts on any of these but Si and Ge, hole barriers, interface energies and the effect of changing the face are unchecked.", "properties": {"electron barrier": {"bar": "missed, with an error in a change of 0.42 eV, against a bar of 0.40 and 1.50 for predicting no change, once two partly finished cases are counted", "least_change_taken_as_resolved": "0.45 eV"}}, "failed": {"a barrier's change between two contacts on one III–V crystal": "an error in a change of 0.22 eV, against a bar of 0.40 and 0.17 for predicting no change", "a barrier's change between two nitrides or other such compounds on Si or Ge": "an error in a change of 0.36 eV, against a bar of 0.40 and 0.26 for predicting no change"}}, "notes": ["every interface is clean and at 0 K; the search lets the outer 3 to 4 Å of each crystal mix, which for a reactive metal can take up most or all of the contact, as that may be only 11 Å thick", "the search is short and can miss the lowest arrangement, and the barriers have no image lowering or band bending", "the k-mesh is shifted to leave out the zone's centre, so states at a band's very edge aren't sampled; a negative barrier means that the Fermi level lies in the band, and its size is rough", "VASP supplied the band edges' small steps from the k-mesh to the true extrema, and the spin–orbit shift", "the two mixed elements' chemical potentials differ as the energies of formation of InP and GaP do, or as nearly as the contact allows", "InGaP₂ is an ordered crystal, which stands for the alloy with equal parts"], "electron_barrier_eV": 1.1, "hole_barrier_eV": 0.63, "hse06_band_gap_eV": 1.73, "interface_energy_J_per_m2": 0.76, "interface_energy_with_no_reservoir_J_per_m2": 0.78, "values_are": "means over the cells", "cells_without_a_result": 0, "barrier_standard_error_eV": 0.07, "barrier_standard_error_is": "from the 0.14 eV by which such a contact's cells usually scatter", "chemical_potentials_against_the_elements_eV": {"In": -0.35, "Ga": -0.64, "P": -0.35, "Ag": 0.0}, "cells": [{"contact_face": "(110)", "contact_strains_percent": [-1.6, -2.5], "area_angstrom2": 45.7, "formula": "Ag31Ga12In15P26", "electron_barrier_eV": 1.15, "hole_barrier_eV": 0.59, "interface_energy_J_per_m2": 0.74, "rough_electron_barriers_at_the_semiconductors_upper_and_lower_faces_from_the_field_in_its_middle_eV": [1.06, 1.23], "k_mesh": [4, 4, 1], "largest_force_eV_per_angstrom": 0.022, "relaxation_settled": true, "thickest_mixed_layer_angstrom": 0.0, "contact_atoms": 31, "contact_atoms_over_3.6_angstrom_from_the_semiconductors": 19, "structure_from_the_learned_potential": {"lattice_angstrom": [[4.002, 5.714, 0.0], [-4.002, 5.714, 0.0], [-1.075, 2.786, 38.527]], "species": ["Ag", "Ag", "Ag", "Ag", "Ag", "Ag", "Ag", "Ag", "In", "Ag", "In", "In", "P", "P", "P", "P", "Ga", "Ga", "In", "In", "P", "P", "Ga", "P", "Ga", "P", "P", "In", "P", "In", "Ga", "P", "Ga", "P", "P", "In", "P", "In", "Ga", "P", "Ga", "P", "P", "In", "P", "In", "Ga", "P", "Ga", "P", "P", "P", "In", "In", "Ga", "Ga", "P", "P", "P", "P", "In", "In", "Ag", "Ag", "Ag", "Ag", "Ag", "Ag", "Ag", "Ag", "Ag", "Ag", "Ag", "Ag", "Ag", "Ag", "Ag", "Ag", "Ag", "Ag", "Ag", "Ag", "Ag", "Ag"], "cartesian_positions_angstrom": [[0.044, 9.041, -16.463], [0.044, 0.508, -16.449], [0.043, 6.174, -16.445], [0.044, 3.342, -16.351], [2.12, 4.733, -14.94], [-2.032, 4.733, -14.941], [2.04, 7.648, -14.912], [-1.956, 7.648, -14.91], [0.041, 6.248, -13.547], [0.042, 0.585, -13.512], [-1.956, 8.512, -12.19], [1.971, 8.516, -12.187], [0.007, 10.13, -11.971], [0.01, 4.334, -11.874], [-1.991, 7.017, -10.069], [2.006, 7.018, -10.068], [0.006, 11.402, -9.986], [0.006, 5.697, -9.925], [-1.99, 8.554, -8.045], [1.997, 8.554, -8.044], [0.004, 10.118, -7.98], [0.004, 4.386, -7.96], [4.002, 5.714, -6.003], [-2.001, 7.021, -6.003], [0.0, 5.714, -6.003], [2.001, 7.021, -6.003], [0.0, 10.119, -4.002], [2.001, 2.857, -4.002], [0.0, 4.406, -4.002], [-2.001, 2.857, -4.002], [4.002, 5.714, -2.001], [-2.001, 7.021, -2.001], [0.0, 5.714, -2.001], [2.001, 7.021, -2.001], [0.0, 10.119, 0.0], [2.001, 2.857, 0.0], [0.0, 4.406, 0.0], [-2.001, 2.857, 0.0], [4.002, 5.714, 2.001], [-2.001, 7.021, 2.001], [0.0, 5.714, 2.001], [2.001, 7.021, 2.001], [0.0, 10.119, 4.002], [2.001, 2.857, 4.002], [0.0, 4.406, 4.002], [-2.001, 2.857, 4.002], [4.002, 5.714, 6.003], [-2.001, 7.021, 6.003], [0.0, 5.714, 6.003], [2.001, 7.021, 6.003], [-0.011, 10.111, 7.977], [-0.01, 4.398, 7.978], [1.99, 8.561, 8.031], [-2.012, 8.561, 8.031], [0.0, 11.41, 9.969], [-0.0, 5.696, 9.969], [1.99, 7.008, 10.047], [-2.012, 7.009, 10.047], [-0.026, 10.105, 11.962], [-0.027, 4.391, 11.962], [-2.023, 8.541, 12.133], [1.979, 8.54, 12.133], [-1.023, 6.222, 13.293], [2.977, 6.219, 13.294], [-3.051, 4.694, 14.59], [0.947, 4.693, 14.591], [1.018, 1.887, 14.676], [1.019, 7.601, 14.677], [-1.022, 9.001, 16.109], [-1.022, 3.285, 16.112], [-1.027, 6.13, 16.169], [2.976, 6.13, 16.167], [0.968, 1.85, 17.631], [0.974, 4.695, 17.602], [0.962, 7.564, 17.632], [-3.025, 4.695, 17.602], [-1.032, 3.268, 19.117], [-1.032, 6.122, 19.125], [-1.031, 8.987, 19.119], [2.97, 6.126, 19.107], [-3.027, 4.699, 20.61], [0.976, 1.835, 20.614], [0.965, 4.699, 20.61], [0.964, 7.548, 20.615]]}, "structure_relaxed_in_r2scan": {"lattice_angstrom": [[4.002, 5.714, 0.0], [-4.002, 5.714, 0.0], [-1.034, 2.784, 38.449]], "species": ["Ag", "Ag", "Ag", "Ag", "Ag", "Ag", "Ag", "Ag", "In", "Ag", "In", "In", "P", "P", "P", "P", "Ga", "Ga", "In", "In", "P", "P", "Ga", "P", "Ga", "P", "P", "In", "P", "In", "Ga", "P", "Ga", "P", "P", "In", "P", "In", "Ga", "P", "Ga", "P", "P", "In", "P", "In", "Ga", "P", "Ga", "P", "P", "P", "In", "In", "Ga", "Ga", "P", "P", "P", "P", "In", "In", "Ag", "Ag", "Ag", "Ag", "Ag", "Ag", "Ag", "Ag", "Ag", "Ag", "Ag", "Ag", "Ag", "Ag", "Ag", "Ag", "Ag", "Ag", "Ag", "Ag", "Ag", "Ag"], "cartesian_positions_angstrom": [[0.017, 9.03, -16.457], [0.018, 0.498, -16.453], [0.016, 6.174, -16.45], [0.017, 3.333, -16.346], [2.103, 4.722, -14.967], [-2.05, 4.719, -14.968], [2.036, 7.638, -14.912], [-1.971, 7.64, -14.92], [0.021, 6.226, -13.57], [0.033, 0.561, -13.526], [-1.951, 8.504, -12.203], [2.005, 8.509, -12.205], [0.026, 10.109, -11.962], [0.029, 4.351, -11.857], [-1.986, 7.014, -10.062], [2.027, 7.016, -10.064], [0.02, 11.388, -9.977], [0.022, 5.708, -9.912], [-1.987, 8.551, -8.042], [2.007, 8.552, -8.043], [0.009, 10.114, -7.978], [0.01, 4.391, -7.958], [4.002, 5.714, -6.003], [-2.001, 7.021, -6.003], [0.0, 5.714, -6.003], [2.001, 7.021, -6.003], [0.0, 10.119, -4.002], [2.001, 2.857, -4.002], [0.0, 4.406, -4.002], [-2.001, 2.857, -4.002], [4.002, 5.714, -2.001], [-2.001, 7.021, -2.001], [0.0, 5.714, -2.001], [2.001, 7.021, -2.001], [0.0, 10.119, 0.0], [2.001, 2.857, 0.0], [0.0, 4.406, 0.0], [-2.001, 2.857, 0.0], [4.002, 5.714, 2.001], [-2.001, 7.021, 2.001], [0.0, 5.714, 2.001], [2.001, 7.021, 2.001], [0.0, 10.119, 4.002], [2.001, 2.857, 4.002], [0.0, 4.406, 4.002], [-2.001, 2.857, 4.002], [4.002, 5.714, 6.003], [-2.001, 7.021, 6.003], [0.0, 5.714, 6.003], [2.001, 7.021, 6.003], [-0.014, 10.111, 7.977], [-0.015, 4.395, 7.98], [1.985, 8.556, 8.027], [-2.015, 8.556, 8.03], [-0.017, 11.407, 9.958], [-0.014, 5.686, 9.966], [1.971, 7.006, 10.036], [-2.027, 7.005, 10.043], [-0.036, 10.119, 11.951], [-0.045, 4.399, 11.969], [-2.031, 8.546, 12.137], [1.959, 8.532, 12.141], [-1.009, 6.24, 13.324], [2.978, 6.223, 13.31], [-3.046, 4.694, 14.612], [0.962, 4.691, 14.617], [1.028, 1.886, 14.712], [1.043, 7.603, 14.714], [-1.015, 9.004, 16.125], [-1.016, 3.287, 16.136], [-1.02, 6.128, 16.196], [2.982, 6.137, 16.189], [0.971, 1.855, 17.663], [0.986, 4.695, 17.596], [0.962, 7.568, 17.665], [-3.009, 4.693, 17.595], [-1.027, 3.271, 19.104], [-1.026, 6.125, 19.107], [-1.026, 8.981, 19.11], [2.976, 6.119, 19.084], [-3.017, 4.699, 20.543], [0.983, 1.828, 20.571], [0.974, 4.698, 20.541], [0.976, 7.542, 20.574]]}}, {"contact_face": "(100)", "contact_strains_percent": [3.4, -1.6], "area_angstrom2": 68.6, "formula": "Ag48Ga18In21P39", "electron_barrier_eV": 1.21, "hole_barrier_eV": 0.53, "interface_energy_J_per_m2": 0.74, "k_mesh": [6, 2, 1], "largest_force_eV_per_angstrom": 0.02, "relaxation_settled": true, "thickest_mixed_layer_angstrom": 0.0, "contact_atoms": 48, "contact_atoms_over_3.6_angstrom_from_the_semiconductors": 27, "structure_from_the_learned_potential": {"lattice_angstrom": [[0.0, 5.714, 0.0], [-12.006, 0.0, 0.0], [-3.079, -2.877, 38.474]], "species": ["Ag", "Ag", "Ag", "Ag", "Ag", "Ag", "Ag", "Ag", "Ag", "Ag", "Ag", "Ag", "In", "In", "In", "P", "P", "P", "P", "P", "P", "Ga", "Ga", "Ga", "In", "In", "In", "P", "P", "P", "Ga", "P", "Ga", "P", "Ga", "P", "P", "In", "P", "In", "P", "In", "Ga", "P", "Ga", "P", "Ga", "P", "P", "In", "P", "In", "P", "In", "Ga", "P", "Ga", "P", "Ga", "P", "P", "In", "P", "In", "P", "In", "Ga", "P", "Ga", "P", "Ga", "P", "P", "P", "P", "In", "In", "In", "Ga", "Ga", "Ga", "P", "P", "P", "P", "P", "P", "In", "In", "In", "Ag", "Ag", "Ag", "Ag", "Ag", "Ag", "Ag", "Ag", "Ag", "Ag", "Ag", "Ag", "Ag", "Ag", "Ag", "Ag", "Ag", "Ag", "Ag", "Ag", "Ag", "Ag", "Ag", "Ag", "Ag", "Ag", "Ag", "Ag", "Ag", "Ag", "Ag", "Ag", "Ag", "Ag", "Ag", "Ag"], "cartesian_positions_angstrom": [[-5.663, 4.822, -15.267], [-2.698, 4.806, -15.253], [-8.674, 4.757, -15.222], [-11.697, 4.75, -15.213], [-5.73, 2.052, -15.13], [-2.579, 2.031, -15.112], [-8.794, 1.967, -15.084], [-11.64, 1.948, -15.085], [-4.185, 0.61, -13.352], [-7.167, 0.514, -13.334], [-1.207, 0.418, -13.27], [-10.171, 5.963, -13.163], [-9.972, 2.83, -12.281], [-2.031, 2.845, -12.219], [-5.973, 2.814, -12.191], [-11.984, 4.395, -11.961], [-7.993, 4.39, -11.941], [-4.006, 4.383, -11.908], [-10.0, 1.315, -10.104], [-1.988, 1.312, -10.076], [-6.0, 1.304, -10.052], [0.009, 5.706, -9.955], [-8.001, 5.701, -9.949], [-3.996, 5.7, -9.94], [-10.003, 2.841, -8.05], [-1.995, 2.844, -8.042], [-6.001, 2.848, -8.037], [-11.999, 4.398, -7.975], [-8.006, 4.396, -7.969], [-3.996, 4.394, -7.962], [-8.004, 0.0, -6.003], [-10.005, 1.308, -6.003], [-4.002, 0.0, -6.003], [-6.003, 1.308, -6.003], [0.0, 0.0, -6.003], [-2.001, 1.308, -6.003], [-8.004, 4.406, -4.002], [-10.005, 2.857, -4.002], [-4.002, 4.406, -4.002], [-6.003, 2.857, -4.002], [0.0, 4.406, -4.002], [-2.001, 2.857, -4.002], [-8.004, 0.0, -2.001], [-10.005, 1.308, -2.001], [-4.002, 0.0, -2.001], [-6.003, 1.308, -2.001], [0.0, 0.0, -2.001], [-2.001, 1.308, -2.001], [-8.004, 4.406, 0.0], [-10.005, 2.857, 0.0], [-4.002, 4.406, 0.0], [-6.003, 2.857, 0.0], [0.0, 4.406, 0.0], [-2.001, 2.857, 0.0], [-8.004, 0.0, 2.001], [-10.005, 1.308, 2.001], [-4.002, 0.0, 2.001], [-6.003, 1.308, 2.001], [0.0, 0.0, 2.001], [-2.001, 1.308, 2.001], [-8.004, 4.406, 4.002], [-10.005, 2.857, 4.002], [-4.002, 4.406, 4.002], [-6.003, 2.857, 4.002], [0.0, 4.406, 4.002], [-2.001, 2.857, 4.002], [-8.004, 0.0, 6.003], [-10.005, 1.308, 6.003], [-4.002, 0.0, 6.003], [-6.003, 1.308, 6.003], [0.0, 0.0, 6.003], [-2.001, 1.308, 6.003], [-4.004, 4.39, 7.959], [-8.015, 4.392, 7.965], [-0.004, 4.394, 7.974], [-6.01, 2.845, 8.039], [-2.004, 2.839, 8.047], [-10.012, 2.838, 8.051], [-4.013, 5.691, 9.939], [-8.015, 5.692, 9.946], [-0.007, 5.696, 9.957], [-6.016, 1.295, 10.048], [-2.005, 1.301, 10.08], [-10.017, 1.305, 10.101], [-4.031, 4.371, 11.905], [-8.014, 4.375, 11.932], [-12.007, 4.38, 11.96], [-6.001, 2.797, 12.189], [-2.056, 2.832, 12.223], [-9.99, 2.818, 12.276], [-10.238, 5.958, 13.163], [-1.289, 0.384, 13.252], [-7.247, 0.511, 13.332], [-4.275, 0.591, 13.348], [-11.722, 1.925, 15.074], [-8.872, 1.957, 15.086], [-2.654, 2.009, 15.098], [-5.809, 2.04, 15.131], [-11.766, 4.726, 15.196], [-8.746, 4.745, 15.223], [-2.783, 4.783, 15.236], [-5.754, 4.808, 15.265], [-7.288, 3.356, 17.202], [-4.251, 3.353, 17.183], [-1.235, 3.348, 17.185], [-10.272, 3.345, 17.199], [-7.287, 0.539, 17.199], [-4.251, 0.553, 17.188], [-1.236, 0.513, 17.184], [-10.268, 0.498, 17.203], [-5.762, 1.946, 19.232], [-2.748, 1.933, 19.219], [-11.762, 1.926, 19.24], [-8.773, 1.939, 19.256], [-5.752, 4.804, 19.22], [-2.753, 4.79, 19.213], [-11.771, 4.783, 19.239], [-8.769, 4.796, 19.248], [-4.238, 0.496, 21.267], [-1.27, 0.486, 21.274], [-10.287, 0.491, 21.284], [-7.249, 0.495, 21.278], [-4.24, 3.376, 21.264], [-1.268, 3.351, 21.269], [-10.286, 3.388, 21.288], [-7.249, 3.409, 21.272]]}, "structure_relaxed_in_r2scan": {"lattice_angstrom": [[0.0, 5.714, 0.0], [-12.006, 0.0, 0.0], [-3.139, -2.869, 38.451]], "species": ["Ag", "Ag", "Ag", "Ag", "Ag", "Ag", "Ag", "Ag", "Ag", "Ag", "Ag", "Ag", "In", "In", "In", "P", "P", "P", "P", "P", "P", "Ga", "Ga", "Ga", "In", "In", "In", "P", "P", "P", "Ga", "P", "Ga", "P", "Ga", "P", "P", "In", "P", "In", "P", "In", "Ga", "P", "Ga", "P", "Ga", "P", "P", "In", "P", "In", "P", "In", "Ga", "P", "Ga", "P", "Ga", "P", "P", "In", "P", "In", "P", "In", "Ga", "P", "Ga", "P", "Ga", "P", "P", "P", "P", "In", "In", "In", "Ga", "Ga", "Ga", "P", "P", "P", "P", "P", "P", "In", "In", "In", "Ag", "Ag", "Ag", "Ag", "Ag", "Ag", "Ag", "Ag", "Ag", "Ag", "Ag", "Ag", "Ag", "Ag", "Ag", "Ag", "Ag", "Ag", "Ag", "Ag", "Ag", "Ag", "Ag", "Ag", "Ag", "Ag", "Ag", "Ag", "Ag", "Ag", "Ag", "Ag", "Ag", "Ag", "Ag", "Ag"], "cartesian_positions_angstrom": [[-5.635, 4.808, -15.238], [-2.667, 4.796, -15.247], [-8.649, 4.747, -15.214], [-11.68, 4.731, -15.224], [-5.715, 2.034, -15.134], [-2.546, 2.023, -15.136], [-8.774, 1.959, -15.067], [-11.601, 1.94, -15.09], [-4.146, 0.62, -13.371], [-7.15, 0.494, -13.319], [-1.175, 0.429, -13.286], [-10.175, 5.951, -13.192], [-10.007, 2.814, -12.289], [-2.062, 2.831, -12.223], [-5.996, 2.808, -12.203], [-12.01, 4.389, -11.941], [-8.022, 4.374, -11.925], [-4.028, 4.382, -11.908], [-10.014, 1.317, -10.096], [-2.003, 1.313, -10.073], [-6.016, 1.305, -10.058], [-0.0, 5.7, -9.949], [-8.022, 5.696, -9.947], [-4.007, 5.698, -9.942], [-10.009, 2.839, -8.045], [-2.003, 2.842, -8.039], [-6.008, 2.844, -8.036], [-12.007, 4.393, -7.974], [-8.012, 4.392, -7.971], [-4.004, 4.392, -7.968], [-8.004, 0.0, -6.003], [-10.005, 1.308, -6.003], [-4.002, 0.0, -6.003], [-6.003, 1.308, -6.003], [0.0, 0.0, -6.003], [-2.001, 1.308, -6.003], [-8.004, 4.406, -4.002], [-10.005, 2.857, -4.002], [-4.002, 4.406, -4.002], [-6.003, 2.857, -4.002], [0.0, 4.406, -4.002], [-2.001, 2.857, -4.002], [-8.004, 0.0, -2.001], [-10.005, 1.308, -2.001], [-4.002, 0.0, -2.001], [-6.003, 1.308, -2.001], [0.0, 0.0, -2.001], [-2.001, 1.308, -2.001], [-8.004, 4.406, 0.0], [-10.005, 2.857, 0.0], [-4.002, 4.406, 0.0], [-6.003, 2.857, 0.0], [0.0, 4.406, 0.0], [-2.001, 2.857, 0.0], [-8.004, 0.0, 2.001], [-10.005, 1.308, 2.001], [-4.002, 0.0, 2.001], [-6.003, 1.308, 2.001], [0.0, 0.0, 2.001], [-2.001, 1.308, 2.001], [-8.004, 4.406, 4.002], [-10.005, 2.857, 4.002], [-4.002, 4.406, 4.002], [-6.003, 2.857, 4.002], [0.0, 4.406, 4.002], [-2.001, 2.857, 4.002], [-8.004, 0.0, 6.003], [-10.005, 1.308, 6.003], [-4.002, 0.0, 6.003], [-6.003, 1.308, 6.003], [0.0, 0.0, 6.003], [-2.001, 1.308, 6.003], [-3.996, 4.388, 7.966], [-8.006, 4.39, 7.97], [0.005, 4.389, 7.974], [-6.002, 2.842, 8.036], [-1.996, 2.837, 8.042], [-10.002, 2.836, 8.046], [-3.994, 5.692, 9.94], [-8.007, 5.69, 9.947], [0.014, 5.695, 9.948], [-6.001, 1.299, 10.051], [-1.989, 1.305, 10.079], [-10.0, 1.312, 10.094], [-4.005, 4.369, 11.904], [-7.984, 4.364, 11.922], [-11.98, 4.383, 11.94], [-5.968, 2.786, 12.2], [-2.029, 2.831, 12.229], [-9.962, 2.809, 12.284], [-10.246, 5.96, 13.208], [-1.264, 0.386, 13.261], [-7.262, 0.517, 13.341], [-4.275, 0.593, 13.367], [-11.719, 1.922, 15.083], [-8.884, 1.96, 15.098], [-2.648, 2.0, 15.107], [-5.814, 2.027, 15.15], [-11.765, 4.717, 15.218], [-8.742, 4.739, 15.236], [-2.78, 4.778, 15.225], [-5.763, 4.799, 15.252], [-7.282, 3.355, 17.206], [-4.255, 3.361, 17.183], [-1.252, 3.352, 17.189], [-10.275, 3.343, 17.204], [-7.292, 0.541, 17.189], [-4.254, 0.549, 17.171], [-1.247, 0.503, 17.173], [-10.275, 0.488, 17.194], [-5.771, 1.95, 19.23], [-2.763, 1.93, 19.201], [-11.773, 1.923, 19.208], [-8.78, 1.944, 19.245], [-5.772, 4.811, 19.21], [-2.766, 4.789, 19.226], [-11.782, 4.78, 19.256], [-8.78, 4.795, 19.247], [-4.266, 0.494, 21.242], [-1.282, 0.484, 21.26], [-10.301, 0.501, 21.27], [-7.283, 0.501, 21.265], [-4.26, 3.376, 21.258], [-1.28, 3.338, 21.269], [-10.309, 3.382, 21.291], [-7.273, 3.41, 21.274]]}}, {"contact_face": "(111)", "contact_strains_percent": [6.1, -1.6], "area_angstrom2": 91.5, "formula": "Ag72Ga24In28P52", "electron_barrier_eV": 0.96, "hole_barrier_eV": 0.77, "interface_energy_J_per_m2": 0.75, "k_mesh": [6, 2, 1], "largest_force_eV_per_angstrom": 0.023, "relaxation_settled": true, "thickest_mixed_layer_angstrom": 0.0, "contact_atoms": 72, "contact_atoms_over_3.6_angstrom_from_the_semiconductors": 48, "structure_from_the_learned_potential": {"lattice_angstrom": [[0.0, 5.714, 0.0], [-16.008, 0.0, 0.0], [-3.628, -1.467, 40.38]], "species": ["Ag", "Ag", "Ag", "Ag", "Ag", "Ag", "Ag", "Ag", "Ag", "Ag", "Ag", "Ag", "Ag", "Ag", "Ag", "Ag", "Ag", "Ag", "Ag", "Ag", "Ag", "Ag", "Ag", "Ag", "P", "P", "In", "In", "P", "In", "In", "P", "P", "P", "P", "P", "Ga", "Ga", "Ga", "Ga", "In", "In", "In", "In", "P", "P", "P", "P", "Ga", "P", "Ga", "P", "Ga", "P", "Ga", "P", "P", "In", "P", "In", "P", "In", "P", "In", "Ga", "P", "Ga", "P", "Ga", "P", "Ga", "P", "P", "In", "P", "In", "P", "In", "P", "In", "Ga", "P", "Ga", "P", "Ga", "P", "Ga", "P", "P", "In", "P", "In", "P", "In", "P", "In", "Ga", "P", "Ga", "P", "Ga", "P", "Ga", "P", "P", "P", "P", "P", "In", "In", "In", "In", "Ga", "Ga", "Ga", "P", "Ga", "P", "P", "P", "P", "In", "In", "P", "In", "In", "P", "P", "Ag", "Ag", "Ag", "Ag", "Ag", "Ag", "Ag", "Ag", "Ag", "Ag", "Ag", "Ag", "Ag", "Ag", "Ag", "Ag", "Ag", "Ag", "Ag", "Ag", "Ag", "Ag", "Ag", "Ag", "Ag", "Ag", "Ag", "Ag", "Ag", "Ag", "Ag", "Ag", "Ag", "Ag", "Ag", "Ag", "Ag", "Ag", "Ag", "Ag", "Ag", "Ag", "Ag", "Ag", "Ag", "Ag", "Ag", "Ag"], "cartesian_positions_angstrom": [[-4.378, 3.17, -16.769], [-12.3, 1.718, -16.746], [-12.322, 4.624, -16.719], [-15.06, 3.245, -16.713], [-9.666, 3.181, -16.71], [-1.638, 4.626, -16.68], [-7.051, 1.701, -16.672], [-1.616, 1.706, -16.651], [-4.25, 0.308, -16.651], [-9.615, 0.288, -16.663], [-6.98, 4.59, -16.631], [-14.915, 0.38, -16.591], [-2.694, 3.146, -14.552], [-13.298, 3.121, -14.563], [-5.353, 1.725, -14.433], [-10.614, 1.723, -14.429], [-5.268, 4.616, -14.375], [-10.679, 4.613, -14.38], [-8.001, 3.076, -14.369], [-15.988, 4.769, -14.343], [-15.994, 1.865, -14.255], [-7.971, 0.27, -14.129], [-13.242, 0.344, -14.051], [-2.684, 0.374, -14.009], [-12.09, 4.501, -12.11], [-3.893, 4.5, -12.102], [-5.999, 2.966, -12.003], [-9.989, 2.965, -12.002], [-7.992, 4.559, -12.011], [-14.04, 2.772, -11.969], [-1.948, 2.764, -11.962], [0.006, 4.373, -11.891], [-5.974, 1.33, -10.056], [-10.017, 1.329, -10.056], [-13.997, 1.261, -9.974], [-1.994, 1.259, -9.965], [-12.004, 5.694, -10.035], [-3.989, 5.695, -10.028], [-7.996, 5.765, -9.986], [0.008, 5.677, -9.944], [-5.998, 2.858, -8.015], [-10.002, 2.858, -8.016], [-13.988, 2.859, -8.004], [-2.008, 2.862, -8.001], [-11.991, 4.415, -8.012], [-7.999, 4.422, -8.009], [-4.008, 4.414, -8.009], [0.007, 4.387, -7.959], [-12.006, 0.0, -6.003], [-14.007, 1.308, -6.003], [-8.004, 0.0, -6.003], [-10.005, 1.308, -6.003], [-4.002, 0.0, -6.003], [-6.003, 1.308, -6.003], [0.0, 0.0, -6.003], [-2.001, 1.308, -6.003], [-12.006, 4.406, -4.002], [-14.007, 2.857, -4.002], [-8.004, 4.406, -4.002], [-10.005, 2.857, -4.002], [-4.002, 4.406, -4.002], [-6.003, 2.857, -4.002], [0.0, 4.406, -4.002], [-2.001, 2.857, -4.002], [-12.006, 0.0, -2.001], [-14.007, 1.308, -2.001], [-8.004, 0.0, -2.001], [-10.005, 1.308, -2.001], [-4.002, 0.0, -2.001], [-6.003, 1.308, -2.001], [0.0, 0.0, -2.001], [-2.001, 1.308, -2.001], [-12.006, 4.406, 0.0], [-14.007, 2.857, 0.0], [-8.004, 4.406, 0.0], [-10.005, 2.857, 0.0], [-4.002, 4.406, 0.0], [-6.003, 2.857, 0.0], [0.0, 4.406, 0.0], [-2.001, 2.857, 0.0], [-12.006, 0.0, 2.001], [-14.007, 1.308, 2.001], [-8.004, 0.0, 2.001], [-10.005, 1.308, 2.001], [-4.002, 0.0, 2.001], [-6.003, 1.308, 2.001], [0.0, 0.0, 2.001], [-2.001, 1.308, 2.001], [-12.006, 4.406, 4.002], [-14.007, 2.857, 4.002], [-8.004, 4.406, 4.002], [-10.005, 2.857, 4.002], [-4.002, 4.406, 4.002], [-6.003, 2.857, 4.002], [0.0, 4.406, 4.002], [-2.001, 2.857, 4.002], [-12.006, 0.0, 6.003], [-14.007, 1.308, 6.003], [-8.004, 0.0, 6.003], [-10.005, 1.308, 6.003], [-4.002, 0.0, 6.003], [-6.003, 1.308, 6.003], [0.0, 0.0, 6.003], [-2.001, 1.308, 6.003], [-4.008, 4.382, 7.956], [-16.001, 4.408, 8.004], [-12.01, 4.416, 8.003], [-8.019, 4.409, 8.008], [-1.994, 2.858, 8.004], [-6.021, 2.855, 8.007], [-14.012, 2.853, 8.018], [-10.009, 2.853, 8.018], [-4.012, 5.67, 9.944], [-12.017, 5.755, 9.983], [-0.014, 5.684, 10.028], [-2.008, 1.249, 9.963], [-8.007, 5.687, 10.033], [-6.013, 1.254, 9.974], [-14.037, 1.318, 10.053], [-9.995, 1.318, 10.054], [-4.007, 4.361, 11.888], [-2.056, 2.748, 11.962], [-5.973, 2.764, 11.969], [-12.021, 4.542, 12.005], [-10.023, 2.953, 11.999], [-14.015, 2.948, 12.003], [-0.11, 4.485, 12.1], [-7.923, 4.493, 12.108], [-1.345, 0.34, 14.014], [-6.781, 0.317, 14.048], [-12.062, 0.246, 14.128], [-4.044, 1.829, 14.255], [-4.04, 4.733, 14.343], [-12.033, 3.051, 14.363], [-14.762, 4.592, 14.376], [-9.345, 4.581, 14.381], [-9.421, 1.692, 14.419], [-14.685, 1.7, 14.424], [-6.735, 3.094, 14.557], [-1.329, 3.112, 14.556], [-5.115, 0.34, 16.593], [-13.042, 4.555, 16.636], [-10.413, 0.254, 16.659], [-15.784, 0.279, 16.647], [-2.41, 1.669, 16.654], [-12.987, 1.665, 16.66], [-2.384, 4.588, 16.683], [-4.973, 3.204, 16.711], [-10.364, 3.147, 16.705], [-7.702, 4.586, 16.723], [-7.734, 1.681, 16.733], [-15.649, 3.141, 16.771], [-11.352, 4.562, 19.026], [-11.343, 1.697, 19.009], [-14.026, 0.272, 18.972], [-0.684, 4.58, 19.032], [-13.966, 3.123, 19.026], [-0.701, 1.711, 19.011], [-3.374, 0.282, 18.999], [-5.993, 4.591, 19.028], [-3.324, 3.135, 19.038], [-6.008, 1.727, 19.006], [-8.693, 0.271, 19.046], [-8.684, 3.135, 19.052], [-12.334, 0.27, 21.35], [-12.286, 3.131, 21.367], [-14.982, 1.704, 21.324], [-1.664, 0.304, 21.363], [-14.958, 4.56, 21.332], [-1.642, 3.164, 21.365], [-4.334, 1.703, 21.346], [-6.956, 0.277, 21.368], [-4.277, 4.568, 21.382], [-6.964, 3.143, 21.352], [-9.688, 1.691, 21.356], [-9.637, 4.556, 21.4]]}, "structure_relaxed_in_r2scan": {"lattice_angstrom": [[0.0, 5.714, 0.0], [-16.008, 0.0, 0.0], [-3.602, -1.46, 40.284]], "species": ["Ag", "Ag", "Ag", "Ag", "Ag", "Ag", "Ag", "Ag", "Ag", "Ag", "Ag", "Ag", "Ag", "Ag", "Ag", "Ag", "Ag", "Ag", "Ag", "Ag", "Ag", "Ag", "Ag", "Ag", "P", "P", "In", "In", "P", "In", "In", "P", "P", "P", "P", "P", "Ga", "Ga", "Ga", "Ga", "In", "In", "In", "In", "P", "P", "P", "P", "Ga", "P", "Ga", "P", "Ga", "P", "Ga", "P", "P", "In", "P", "In", "P", "In", "P", "In", "Ga", "P", "Ga", "P", "Ga", "P", "Ga", "P", "P", "In", "P", "In", "P", "In", "P", "In", "Ga", "P", "Ga", "P", "Ga", "P", "Ga", "P", "P", "In", "P", "In", "P", "In", "P", "In", "Ga", "P", "Ga", "P", "Ga", "P", "Ga", "P", "P", "P", "P", "P", "In", "In", "In", "In", "Ga", "Ga", "Ga", "P", "Ga", "P", "P", "P", "P", "In", "In", "P", "In", "In", "P", "P", "Ag", "Ag", "Ag", "Ag", "Ag", "Ag", "Ag", "Ag", "Ag", "Ag", "Ag", "Ag", "Ag", "Ag", "Ag", "Ag", "Ag", "Ag", "Ag", "Ag", "Ag", "Ag", "Ag", "Ag", "Ag", "Ag", "Ag", "Ag", "Ag", "Ag", "Ag", "Ag", "Ag", "Ag", "Ag", "Ag", "Ag", "Ag", "Ag", "Ag", "Ag", "Ag", "Ag", "Ag", "Ag", "Ag", "Ag", "Ag"], "cartesian_positions_angstrom": [[-4.396, 3.175, -16.744], [-12.298, 1.709, -16.733], [-12.327, 4.619, -16.693], [-15.088, 3.254, -16.694], [-9.676, 3.173, -16.676], [-1.642, 4.629, -16.665], [-7.052, 1.686, -16.662], [-1.627, 1.701, -16.651], [-4.248, 0.306, -16.633], [-9.632, 0.282, -16.654], [-6.99, 4.58, -16.597], [-14.917, 0.381, -16.583], [-2.684, 3.142, -14.564], [-13.326, 3.104, -14.58], [-5.367, 1.721, -14.44], [-10.61, 1.7, -14.427], [-5.25, 4.632, -14.364], [-10.685, 4.602, -14.384], [-8.0, 3.044, -14.35], [-15.99, 4.769, -14.335], [-16.0, 1.852, -14.265], [-7.969, 0.229, -14.149], [-13.247, 0.327, -14.067], [-2.67, 0.37, -14.034], [-12.093, 4.495, -12.082], [-3.887, 4.484, -12.074], [-5.993, 2.961, -12.006], [-9.995, 2.969, -11.999], [-7.99, 4.548, -11.986], [-14.029, 2.76, -11.974], [-1.951, 2.746, -11.97], [0.008, 4.348, -11.885], [-5.974, 1.33, -10.06], [-10.017, 1.333, -10.059], [-13.999, 1.255, -9.974], [-1.993, 1.251, -9.967], [-11.997, 5.693, -10.028], [-3.994, 5.689, -10.024], [-7.996, 5.767, -9.979], [0.009, 5.669, -9.951], [-5.996, 2.86, -8.022], [-10.003, 2.862, -8.021], [-13.99, 2.86, -8.011], [-2.007, 2.861, -8.009], [-11.993, 4.414, -8.007], [-8.0, 4.421, -8.005], [-4.007, 4.412, -8.004], [0.006, 4.384, -7.962], [-12.006, 0.0, -6.003], [-14.007, 1.308, -6.003], [-8.004, 0.0, -6.003], [-10.005, 1.308, -6.003], [-4.002, 0.0, -6.003], [-6.003, 1.308, -6.003], [0.0, 0.0, -6.003], [-2.001, 1.308, -6.003], [-12.006, 4.406, -4.002], [-14.007, 2.857, -4.002], [-8.004, 4.406, -4.002], [-10.005, 2.857, -4.002], [-4.002, 4.406, -4.002], [-6.003, 2.857, -4.002], [0.0, 4.406, -4.002], [-2.001, 2.857, -4.002], [-12.006, 0.0, -2.001], [-14.007, 1.308, -2.001], [-8.004, 0.0, -2.001], [-10.005, 1.308, -2.001], [-4.002, 0.0, -2.001], [-6.003, 1.308, -2.001], [0.0, 0.0, -2.001], [-2.001, 1.308, -2.001], [-12.006, 4.406, 0.0], [-14.007, 2.857, 0.0], [-8.004, 4.406, 0.0], [-10.005, 2.857, 0.0], [-4.002, 4.406, 0.0], [-6.003, 2.857, 0.0], [0.0, 4.406, 0.0], [-2.001, 2.857, 0.0], [-12.006, 0.0, 2.001], [-14.007, 1.308, 2.001], [-8.004, 0.0, 2.001], [-10.005, 1.308, 2.001], [-4.002, 0.0, 2.001], [-6.003, 1.308, 2.001], [0.0, 0.0, 2.001], [-2.001, 1.308, 2.001], [-12.006, 4.406, 4.002], [-14.007, 2.857, 4.002], [-8.004, 4.406, 4.002], [-10.005, 2.857, 4.002], [-4.002, 4.406, 4.002], [-6.003, 2.857, 4.002], [0.0, 4.406, 4.002], [-2.001, 2.857, 4.002], [-12.006, 0.0, 6.003], [-14.007, 1.308, 6.003], [-8.004, 0.0, 6.003], [-10.005, 1.308, 6.003], [-4.002, 0.0, 6.003], [-6.003, 1.308, 6.003], [0.0, 0.0, 6.003], [-2.001, 1.308, 6.003], [-4.008, 4.383, 7.967], [-16.003, 4.409, 8.006], [-12.01, 4.42, 8.008], [-8.02, 4.411, 8.008], [-1.994, 2.858, 8.011], [-6.021, 2.857, 8.012], [-14.012, 2.856, 8.025], [-10.009, 2.855, 8.026], [-4.014, 5.669, 9.956], [-12.018, 5.763, 9.986], [-0.007, 5.686, 10.027], [-2.009, 1.245, 9.97], [-8.013, 5.688, 10.03], [-6.015, 1.251, 9.975], [-14.037, 1.327, 10.066], [-9.997, 1.326, 10.068], [-4.015, 4.346, 11.89], [-2.056, 2.75, 11.969], [-5.982, 2.753, 11.98], [-12.023, 4.548, 11.998], [-10.013, 2.977, 12.001], [-14.026, 2.966, 12.011], [-0.118, 4.482, 12.078], [-7.917, 4.489, 12.083], [-1.369, 0.332, 14.06], [-6.777, 0.304, 14.076], [-12.07, 0.199, 14.178], [-4.046, 1.822, 14.263], [-4.037, 4.73, 14.351], [-12.034, 3.019, 14.352], [-14.788, 4.598, 14.392], [-9.333, 4.57, 14.405], [-9.434, 1.683, 14.436], [-14.68, 1.706, 14.444], [-6.706, 3.089, 14.582], [-1.338, 3.105, 14.57], [-5.114, 0.342, 16.586], [-13.042, 4.54, 16.63], [-10.409, 0.249, 16.664], [-15.79, 0.286, 16.649], [-2.411, 1.662, 16.654], [-12.994, 1.649, 16.659], [-2.384, 4.584, 16.689], [-4.966, 3.212, 16.725], [-10.36, 3.144, 16.701], [-7.697, 4.58, 16.723], [-7.74, 1.67, 16.73], [-15.655, 3.151, 16.773], [-11.343, 4.56, 19.012], [-11.346, 1.699, 18.98], [-14.029, 0.27, 18.954], [-0.688, 4.59, 19.022], [-13.948, 3.117, 19.008], [-0.69, 1.714, 18.988], [-3.376, 0.285, 18.968], [-5.996, 4.598, 19.011], [-3.314, 3.124, 19.022], [-6.002, 1.724, 18.978], [-8.702, 0.27, 19.025], [-8.678, 3.127, 19.031], [-12.326, 0.275, 21.299], [-12.272, 3.127, 21.33], [-14.971, 1.703, 21.282], [-1.664, 0.319, 21.315], [-14.938, 4.557, 21.271], [-1.616, 3.162, 21.317], [-4.334, 1.697, 21.299], [-6.961, 0.286, 21.315], [-4.262, 4.571, 21.32], [-6.943, 3.142, 21.298], [-9.693, 1.687, 21.306], [-9.621, 4.547, 21.346]]}}, {"contact_face": "(110)", "contact_strains_percent": [-1.6, -2.5], "area_angstrom2": 68.6, "formula": "Ag44Ga18In21P39", "electron_barrier_eV": 1.09, "hole_barrier_eV": 0.64, "interface_energy_J_per_m2": 0.83, "k_mesh": [4, 4, 1], "largest_force_eV_per_angstrom": 0.03, "relaxation_settled": true, "thickest_mixed_layer_angstrom": 0.0, "contact_atoms": 44, "contact_atoms_over_3.6_angstrom_from_the_semiconductors": 28, "structure_from_the_learned_potential": {"lattice_angstrom": [[4.002, 5.714, 0.0], [-8.004, 5.714, 0.0], [2.81, -1.984, 37.418]], "species": ["Ag", "Ag", "Ag", "Ag", "Ag", "Ag", "Ag", "Ag", "Ag", "Ag", "Ag", "Ag", "Ag", "In", "P", "P", "In", "In", "P", "P", "P", "P", "Ga", "Ga", "Ga", "In", "In", "In", "P", "P", "P", "Ga", "P", "Ga", "P", "Ga", "P", "P", "In", "P", "In", "P", "In", "Ga", "P", "Ga", "P", "Ga", "P", "P", "In", "P", "In", "P", "In", "Ga", "P", "Ga", "P", "Ga", "P", "P", "In", "P", "In", "P", "In", "Ga", "P", "Ga", "P", "Ga", "P", "P", "P", "P", "In", "In", "In", "Ga", "Ga", "Ga", "P", "P", "P", "P", "In", "In", "P", "P", "In", "Ag", "Ag", "Ag", "Ag", "Ag", "Ag", "Ag", "Ag", "Ag", "Ag", "Ag", "Ag", "Ag", "Ag", "Ag", "Ag", "Ag", "Ag", "Ag", "Ag", "Ag", "Ag", "Ag", "Ag", "Ag", "Ag", "Ag", "Ag", "Ag", "Ag", "Ag"], "cartesian_positions_angstrom": [[-2.504, 5.243, -15.842], [0.21, 6.201, -15.84], [-5.214, 4.362, -15.799], [-1.139, 1.461, -15.67], [-3.836, 9.078, -15.676], [-6.397, 8.006, -15.469], [-1.866, 7.591, -14.499], [-3.231, 2.936, -14.411], [-0.508, 3.854, -14.312], [2.218, 4.867, -14.167], [-7.161, 5.808, -13.961], [-4.382, 6.429, -13.945], [0.11, 6.383, -12.976], [-5.912, 8.236, -12.296], [-4.062, 10.108, -12.064], [-4.012, 4.667, -12.07], [-1.934, 8.702, -12.022], [-2.081, 2.997, -11.896], [0.144, 4.202, -11.801], [-6.01, 6.989, -10.054], [-1.969, 7.053, -10.041], [1.995, 7.0, -10.026], [-4.01, 11.371, -10.042], [-3.983, 5.745, -9.972], [0.001, 5.7, -9.914], [-5.999, 8.549, -8.052], [-2.003, 2.85, -8.009], [-1.99, 8.585, -8.011], [-4.009, 10.119, -8.008], [-3.987, 4.418, -7.995], [0.005, 4.384, -7.954], [-4.002, 5.714, -6.003], [-2.001, 7.021, -6.003], [4.002, 5.714, -6.003], [-6.003, 7.021, -6.003], [0.0, 5.714, -6.003], [2.001, 7.021, -6.003], [-4.002, 4.406, -4.002], [-2.001, 8.57, -4.002], [-4.002, 10.119, -4.002], [2.001, 2.857, -4.002], [0.0, 4.406, -4.002], [-2.001, 2.857, -4.002], [-4.002, 5.714, -2.001], [-2.001, 7.021, -2.001], [4.002, 5.714, -2.001], [-6.003, 7.021, -2.001], [0.0, 5.714, -2.001], [2.001, 7.021, -2.001], [-4.002, 4.406, 0.0], [-2.001, 8.57, 0.0], [-4.002, 10.119, 0.0], [2.001, 2.857, 0.0], [0.0, 4.406, 0.0], [-2.001, 2.857, 0.0], [-4.002, 5.714, 2.001], [-2.001, 7.021, 2.001], [4.002, 5.714, 2.001], [-6.003, 7.021, 2.001], [0.0, 5.714, 2.001], [2.001, 7.021, 2.001], [-4.002, 4.406, 4.002], [-2.001, 8.57, 4.002], [-4.002, 10.119, 4.002], [2.001, 2.857, 4.002], [0.0, 4.406, 4.002], [-2.001, 2.857, 4.002], [-4.002, 5.714, 6.003], [-2.001, 7.021, 6.003], [4.002, 5.714, 6.003], [-6.003, 7.021, 6.003], [0.0, 5.714, 6.003], [2.001, 7.021, 6.003], [-4.003, 4.379, 7.946], [-3.993, 10.125, 7.99], [-0.014, 4.4, 8.004], [-2.009, 8.559, 8.011], [-6.0, 8.577, 8.019], [-2.003, 2.831, 8.054], [-4.017, 5.698, 9.902], [-3.996, 11.442, 9.974], [-0.02, 5.648, 10.04], [-2.018, 6.99, 10.025], [-5.987, 7.043, 10.049], [1.986, 6.972, 10.049], [-3.867, 4.176, 11.763], [-2.094, 8.715, 11.887], [-5.948, 8.668, 12.054], [-4.028, 10.363, 12.071], [-0.062, 4.379, 12.064], [-1.922, 2.504, 12.289], [-3.724, 6.328, 12.965], [0.953, 5.803, 13.928], [-0.276, 0.704, 13.949], [-1.643, 4.809, 14.195], [-4.39, 3.794, 14.284], [-3.096, 8.556, 14.445], [-5.731, 7.499, 14.491], [-2.278, 2.266, 15.478], [0.311, 3.295, 15.664], [-1.01, 7.122, 15.683], [-5.088, 10.005, 15.774], [-6.387, 5.154, 15.841], [-3.666, 6.101, 15.842], [-5.691, 7.546, 17.317], [-1.669, 4.674, 17.151], [-0.365, 0.942, 17.159], [-3.041, 8.494, 17.306], [-4.336, 3.702, 17.197], [0.957, 5.718, 17.125], [-6.359, 5.144, 18.758], [-2.358, 2.363, 18.65], [-5.028, 9.954, 18.698], [-3.675, 6.074, 18.764], [-1.031, 7.082, 18.702], [0.314, 3.309, 18.66], [-3.008, 8.441, 20.277], [0.975, 5.688, 20.097], [-5.65, 7.5, 20.236], [-4.377, 3.766, 20.261], [-1.684, 4.732, 20.238], [-0.36, 0.916, 20.12]]}, "structure_relaxed_in_r2scan": {"lattice_angstrom": [[4.002, 5.714, 0.0], [-8.004, 5.714, 0.0], [2.79, -1.958, 37.377]], "species": ["Ag", "Ag", "Ag", "Ag", "Ag", "Ag", "Ag", "Ag", "Ag", "Ag", "Ag", "Ag", "Ag", "In", "P", "P", "In", "In", "P", "P", "P", "P", "Ga", "Ga", "Ga", "In", "In", "In", "P", "P", "P", "Ga", "P", "Ga", "P", "Ga", "P", "P", "In", "P", "In", "P", "In", "Ga", "P", "Ga", "P", "Ga", "P", "P", "In", "P", "In", "P", "In", "Ga", "P", "Ga", "P", "Ga", "P", "P", "In", "P", "In", "P", "In", "Ga", "P", "Ga", "P", "Ga", "P", "P", "P", "P", "In", "In", "In", "Ga", "Ga", "Ga", "P", "P", "P", "P", "In", "In", "P", "P", "In", "Ag", "Ag", "Ag", "Ag", "Ag", "Ag", "Ag", "Ag", "Ag", "Ag", "Ag", "Ag", "Ag", "Ag", "Ag", "Ag", "Ag", "Ag", "Ag", "Ag", "Ag", "Ag", "Ag", "Ag", "Ag", "Ag", "Ag", "Ag", "Ag", "Ag", "Ag"], "cartesian_positions_angstrom": [[-2.484, 5.232, -15.851], [0.241, 6.184, -15.84], [-5.191, 4.335, -15.797], [-1.109, 1.458, -15.65], [-3.812, 9.059, -15.659], [-6.377, 7.996, -15.447], [-1.832, 7.559, -14.509], [-3.199, 2.912, -14.436], [-0.49, 3.866, -14.3], [2.239, 4.861, -14.197], [-7.128, 5.786, -13.965], [-4.368, 6.412, -13.969], [0.153, 6.385, -12.975], [-5.945, 8.221, -12.317], [-4.082, 10.1, -12.074], [-4.036, 4.673, -12.064], [-1.946, 8.684, -12.04], [-2.106, 3.004, -11.883], [0.116, 4.203, -11.77], [-6.026, 6.991, -10.046], [-1.977, 7.052, -10.034], [1.982, 6.994, -10.019], [-4.014, 11.369, -10.048], [-4.0, 5.756, -9.972], [-0.013, 5.688, -9.905], [-6.006, 8.548, -8.047], [-2.01, 2.849, -8.008], [-1.995, 8.582, -8.013], [-4.015, 10.117, -8.009], [-3.992, 4.42, -7.998], [-0.002, 4.383, -7.945], [-4.002, 5.714, -6.003], [-2.001, 7.021, -6.003], [4.002, 5.714, -6.003], [-6.003, 7.021, -6.003], [0.0, 5.714, -6.003], [2.001, 7.021, -6.003], [-4.002, 4.406, -4.002], [-2.001, 8.57, -4.002], [-4.002, 10.119, -4.002], [2.001, 2.857, -4.002], [0.0, 4.406, -4.002], [-2.001, 2.857, -4.002], [-4.002, 5.714, -2.001], [-2.001, 7.021, -2.001], [4.002, 5.714, -2.001], [-6.003, 7.021, -2.001], [0.0, 5.714, -2.001], [2.001, 7.021, -2.001], [-4.002, 4.406, 0.0], [-2.001, 8.57, 0.0], [-4.002, 10.119, 0.0], [2.001, 2.857, 0.0], [0.0, 4.406, 0.0], [-2.001, 2.857, 0.0], [-4.002, 5.714, 2.001], [-2.001, 7.021, 2.001], [4.002, 5.714, 2.001], [-6.003, 7.021, 2.001], [0.0, 5.714, 2.001], [2.001, 7.021, 2.001], [-4.002, 4.406, 4.002], [-2.001, 8.57, 4.002], [-4.002, 10.119, 4.002], [2.001, 2.857, 4.002], [0.0, 4.406, 4.002], [-2.001, 2.857, 4.002], [-4.002, 5.714, 6.003], [-2.001, 7.021, 6.003], [4.002, 5.714, 6.003], [-6.003, 7.021, 6.003], [0.0, 5.714, 6.003], [2.001, 7.021, 6.003], [-4.007, 4.376, 7.949], [-3.995, 10.123, 7.997], [-0.015, 4.4, 8.006], [-2.014, 8.556, 8.011], [-6.003, 8.571, 8.024], [-2.004, 2.827, 8.053], [-4.023, 5.679, 9.912], [-3.992, 11.439, 9.982], [-0.018, 5.649, 10.045], [-2.029, 6.983, 10.018], [-5.988, 7.038, 10.047], [1.987, 6.968, 10.043], [-3.872, 4.163, 11.766], [-2.103, 8.71, 11.879], [-5.979, 8.646, 12.083], [-4.042, 10.341, 12.08], [-0.076, 4.386, 12.058], [-1.91, 2.487, 12.306], [-3.717, 6.328, 12.972], [0.963, 5.798, 13.924], [-0.272, 0.688, 13.966], [-1.647, 4.828, 14.213], [-4.386, 3.8, 14.304], [-3.09, 8.551, 14.462], [-5.728, 7.488, 14.512], [-2.271, 2.266, 15.453], [0.307, 3.307, 15.644], [-1.007, 7.132, 15.688], [-5.089, 9.995, 15.776], [-6.39, 5.15, 15.859], [-3.654, 6.106, 15.852], [-5.686, 7.551, 17.321], [-1.66, 4.683, 17.166], [-0.366, 0.948, 17.149], [-3.036, 8.503, 17.329], [-4.328, 3.714, 17.2], [0.952, 5.729, 17.116], [-6.348, 5.157, 18.749], [-2.358, 2.368, 18.636], [-5.028, 9.968, 18.68], [-3.674, 6.088, 18.755], [-1.024, 7.089, 18.698], [0.324, 3.312, 18.628], [-2.999, 8.457, 20.245], [0.983, 5.69, 20.067], [-5.643, 7.522, 20.211], [-4.376, 3.775, 20.239], [-1.683, 4.741, 20.203], [-0.351, 0.932, 20.063]]}}], "notes_on_the_results": {"notes": ["the search could add or remove atoms at the chemical potentials given, as if from a reservoir, and the interface energy includes what that gained; had the two crystals been their only source, with pure elements left over or the alloy's proportions shifted, the same cells would give 0.78 J/m², or less if those elements reacted in turn"]}, "run_times": ["structure search with the learned potential PET-MAD, 4 runs (84 to 176 atoms): 446 to 814 s each on 16 vCPUs (AMD EPYC).", "r²SCAN relaxation in our DFT code, 4 runs (84 to 176 atoms): 64 to 237 s each on 16 vCPUs (AMD EPYC).", "r²SCAN single point in our DFT code (84 atoms): 266 s on 16 vCPUs (Intel Xeon).", "r²SCAN single point in our DFT code, 2 runs (122 to 126 atoms): 185 to 203 s each on 16 vCPUs (AMD EPYC).", "r²SCAN single point in our DFT code (176 atoms): 226 s on 60 vCPUs (AMD EPYC)."]}